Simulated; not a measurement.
{"formula": "AgPd2Te6", "space_group": "C2/m", "property": "relaxed structure and formation energy", "method": {"name": "r²SCAN+rVV10", "program": "dft"}, "notes": ["A learned potential took the relaxation's first steps, and DFT finished it. No distortion of lower symmetry was looked for, except any that an order of spins or orbitals brings, so the crystal may be unstable against one.", "The values with spin–orbit coupling rest on a further run, with no atom moved. All the others leave it out.", "The hull is built from a list of measured and predicted phases of these elements, in the same method. Most of those were relaxed by a learned potential and then loosely by DFT, which in a few left the potential's cell as it was.", "In our tests the cohesive energies of 22 transition metals missed by 0.4 eV per atom on average, and a compound carries its elements' errors in proportion.", "The states at the Fermi level are averaged over about 0.1 eV.", "A label such as Te1 counts that element's sites, in the structure's order.", "The formation energy is relative to fcc Ag, fcc Pd (ferromagnetic in r²SCAN+rVV10, unlike the real metal; the moments lower that metal by about 10 meV per Pd atom) and trigonal Te.", "Our list of phases has no other structure of this formula, so none was compared."], "structure": {"cell": {"a": 11.33, "b": 4.198, "c": 11.783, "beta": 116.96}, "sites": [["Ag", "2a", 0, 0, 0], ["Pd", "4i", 0.3303, 0, 0.663], ["Te", "4i", 0.1067, 0, 0.4465], ["Te", "4i", 0.24, 0, 0.2297], ["Te", "4i", 0.4338, 0, 0.1311]], "relaxed_in": "r²SCAN+rVV10", "before_relaxation": {"source": "a calculated one from the Alexandria database", "space_group": "C2/m", "cell": {"a": 11.479, "b": 4.277, "c": 11.602, "beta": 111.59}, "sites": [["Ag", "2a", 0, 0, 0], ["Pd", "4i", 0.3285, 0, 0.6623], ["Te", "4i", 0.1145, 0, 0.459], ["Te", "4i", 0.2358, 0, 0.2221], ["Te", "4i", 0.4498, 0, 0.1447]]}}, "values": {"formation_energy_eV_per_atom": -0.164, "energy_above_hull_meV_per_atom": 82, "cohesive_energy_eV_per_atom": 3.17, "band_gap_eV": 0.0, "states_at_fermi_level_per_eV_per_atom": 0.44, "unenhanced_sommerfeld_coefficient_mJ_per_K2_per_mol_of_atoms": 1.04, "density_g_per_cm3": 7.22, "volume_Å3_per_atom": 27.75, "magnetic_order": "none", "formation_energy_with_spin_orbit_eV_per_atom": -0.163, "band_gap_with_spin_orbit_eV": 0.0, "states_at_fermi_level_with_spin_orbit_per_eV_per_atom": 0.45, "dimensions_of_bonding": 3, "is_polar": false, "nearest_neighbours_Å": {"Pd–Te": 2.66, "Ag–Te": 2.84}, "neighbours": {"Ag": "6 Te (2 at 2.84 and 4 at 2.90 Å) [AgTe₆ octahedron, angles 82 to 98°]", "Pd": "6 Te at 2.66 to 2.75 Å [PdTe₆ octahedron, angles 80 to 101°]", "Te1": "3 Pd (1 at 2.66 and 2 at 2.72 Å) and 1 Te at 3.19 Å", "Te2": "2 Pd at 2.75 Å, 1 Ag at 2.84 Å and 1 Te at 2.91 Å", "Te3": "1 Pd at 2.67 Å, 2 Ag at 2.90 Å and 1 Te at 2.91 Å"}, "lowest_mixture_of_other_formulas": [{"formula": "PdTe2", "space_group": "P-3m1", "share_of_atoms": 0.667, "formation_energy_eV_per_atom": -0.349, "structure_is_from": "the Materials Project"}, {"formula": "Ag2Te", "space_group": "P2_1/c", "share_of_atoms": 0.167, "formation_energy_eV_per_atom": -0.081, "structure_is_from": "the Materials Project"}, {"formula": "Te", "share_of_atoms": 0.167}], "energy_above_that_mixture_meV_per_atom": 82}, "notes_on_the_results": {"notes": ["Through its 6 Te, Ag shares edges with 2 Ag and 4 Pd. Through its 6 Te, Pd shares edges with 2 Ag and 4 Pd.", "No lower state came from starting with parallel spins."], "on_the_method": {"known_error": "On compounds with a large volume per atom in our tests, it missed measured formation enthalpies by 0.06 eV per atom and volumes by 1.7% on average. Its competing phases and elements may have used any of our builds. Put on one zero, their energies agreed within 0.13 meV per atom in nine of ten, but about one magnetic run in fifty ended in another state."}}, "run_times": {"relaxation_and_ground_state": ["The learned potential PET-MAD, first guess at the structure, which DFT may not use (9 atoms): 14 s on 4 vCPUs (AMD EPYC).", "r²SCAN+rVV10 single point, 2 runs (9 atoms): 16 s (144 k-points, light settings) and 19 s (40 k-points, spin-polarised) on 4 vCPUs (AMD EPYC).", "r²SCAN+rVV10 single point, 3 runs (9 atoms): from 9 s (144 k-points, spin-polarised, light settings) to 13 s (400 k-points) on 16 vCPUs (AMD EPYC), summing to 33 s.", "r²SCAN+rVV10 relaxation (9 atoms, 180 k-points, 11 steps): 27 s on 16 vCPUs (AMD EPYC).", "r²SCAN+rVV10 single point with band energies (9 atoms, 200 k-points, bands at 264 k-points): 28 s on 16 vCPUs (AMD EPYC).", "r²SCAN+rVV10 single point with density of states (9 atoms, 100 k-points, 800-point k-mesh for the density of states): 16 s on 16 vCPUs (AMD EPYC).", "r²SCAN+rVV10+SOC single point with density of states (9 atoms, 100 k-points, 800-point k-mesh for the density of states): 48 s on 16 vCPUs (AMD EPYC).", "Together these used 44 vCPU-minutes."]}}